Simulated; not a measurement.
{"formula": "Cs4AuI7", "space_group": "C2/m", "property": "orbital make-up of the electronic states", "method": {"name": "r²SCAN+rVV10, with Löwdin's projections of the states", "program": "our DFT code", "known_error": "In our tests on 61 crystals, our DFT code and VASP agreed within 0.05 eV on a centre and 1 point on a share nine times in ten, but another choice of orbitals often changes a share by 10 to 60% of itself, and typically moves a centre by 0.1 eV, or by 0.3 for an early metal's d and 0.7 for a metal's p."}, "notes": ["Our DFT code projects the states on free atoms' orbitals, made orthogonal by Löwdin's method, and our own script averages over energy, so counts and shares are approximate.", "A shell's centre is the mean energy of the middle 80% of its filled states, over all its element's atoms, and its marks are the means around their 10% and 90% points. Its count includes its share of the bonds, so a formally empty shell has one too.", "Energies are from the Fermi level, and states are counted down to −12 eV, or −17 for Cs 5p and I 5p. A shell may have gaps between its marks, so its centre is a mean and needn't be a level. Weight in a distant band can pull a mark far out, and the centre too.", "Densities of states are of both spins, and are converged to about 5%, except beside narrow peaks and in dips. Those at the Fermi level are averaged over about 0.1 eV, so beside a steep edge they take in its tail.", "The empty d shell of Cs isn't projected on, though those of Ca, Sr and Ba are. So the other atoms' figures take in part of that weight, and can read up to about a fifth higher than they would beside one of those three.", "The rest of the states lies in shells that aren't named, such as most elements' outer s, or in no orbital, as between the atoms. Most metals' empty p shells aren't projected on, so their neighbours' counts and shares take in part of that weight.", "These states are calculated without spin–orbit coupling, which would split Au 5d, Cs 5p and I 5p."], "caution": "Some of these results are doubtful; see the notes after them.", "structure": {"cell": {"a": 18.97, "b": 6.063, "c": 12.25, "beta": 119.07}, "sites": [["Cs", "4i", 0.2837, 0, 0.7089], ["Cs", "4i", 0.4486, 0, 0.2617], ["Au", "2a", 0, 0, 0], ["I", "2b", 0, 0.5, 0], ["I", "4i", 0.0698, 0, 0.2444], ["I", "4i", 0.2355, 0, 0.9904], ["I", "4i", 0.3457, 0, 0.4527]], "relaxed_in": "r²SCAN+rVV10", "starting_structure": "a calculated one from the Alexandria database"}, "values": {"filled_shells": {"Cs 5p": {"electrons_per_atom": 6.0, "centre_eV": -8.23, "lower_mark_eV": -8.4, "upper_mark_eV": -8.1}, "Au 5d": {"electrons_per_atom": 9.5, "centre_eV": -3.53, "lower_mark_eV": -4.8, "upper_mark_eV": -1.9}, "I 5p": {"electrons_per_atom": 5.5, "centre_eV": -2.06, "lower_mark_eV": -4.2, "upper_mark_eV": -1.2}}, "states_at_the_fermi_level_per_eV_per_atom": 0.15, "mean_states_per_eV_per_atom_in_ranges_from_the_fermi_level": {"−1.5 to 0 eV": 0.78, "−0.3 to 0 eV": 0.02, "0 to 0.3 eV": 0.062, "0 to 1.5 eV": 0.099}, "shares_at_the_fermi_level_percent": {"I 5p": 72, "Au 5d": 22, "the rest": 6}, "states_at_the_fermi_level_per_eV_per_atom_of_its_element": {"Au 5d": 0.38, "I 5p": 0.18}}, "ground_state": {"method": "r²SCAN+rVV10", "program": "our DFT code", "energy_above_hull_meV_per_atom": 80, "magnetic_order": "none"}, "notes_on_the_results": {"notes": ["Averaged over about 0.1 eV, the curve that gives the ranges' means has 0.000 at its own Fermi level, so the figures at the Fermi level depend much on how the states are smeared and sampled.", "Within 1.5 eV of the Fermi level the density of states, per eV and atom and averaged over about 0.1 eV, is highest (3.01) at −1.30 eV. It stays above half of that from −1.73 to −1.12 eV, which reaches beyond those 1.5 eV. Unaveraged, it is under 0.002, as in a gap or a very light band, from about −0.27 to +0.23 eV.", "The remaining notes are on the crystal's structure and ground state.", "The ground state's bands, in r²SCAN+rVV10, touch or overlap only slightly, and that functional can close a real gap."]}, "run_times": {"this_property": ["Our DFT code, r²SCAN+rVV10 single point with density of states, 2 runs (12 atoms, 7×7×7 k-mesh, 12×12×12 k-mesh for the density of states, spin-polarised): 7.0 to 11 min each on 16 vCPUs."]}}